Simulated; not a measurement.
{"formula": "SrFeF5", "space_group": "P2_1/c", "property": "refractive index and optical absorption", "method": {"name": "r²SCAN+U by independent particles, moved to HSE06's gap, without excitons, local fields, phonons or spin–orbit coupling", "program": "dft", "known_error": "We have no test on magnets, and in our tests on 54 other crystals with direct gaps over 1.2 eV, it missed the refractive index measured below the gap by 3% on average."}, "notes": ["In a magnet one shift for all transitions is crude, and those within an ion's own shell, which colour many such crystals, are missing.", "The onsets share the error of HSE06's gap. In our tests on 44 magnetic insulators of 3d metals, HSE06 missed the measured gap, mostly an edge of absorption, by 0.7 eV on average, and was usually too wide.", "The remaining notes are on the crystal's structure and ground state.", "In our tests on five chlorides and bromides, the gap in r²SCAN with a U was up to 1.5 eV too narrow. We have tested no fluoride, whose gap may be several eV too narrow.", "r²SCAN+U can choose the wrong magnetic order, or give one to a crystal that really has none."], "structure": {"cell": {"a": 7.048, "b": 7.271, "c": 14.697, "beta": 95.29}, "sites": [["Sr", "4e", 0.0003, 0.1526, 0.1381], ["Sr", "4e", 0.3095, 0.1555, 0.4134], ["Fe", "4e", 0.1893, 0.6829, 0.1247], ["Fe", "4e", 0.4933, 0.6186, 0.3384], ["F", "4e", 0.0036, 0.0117, 0.6081], ["F", "4e", 0.0288, 0.6912, 0.7062], ["F", "4e", 0.0412, 0.6755, 0.5338], ["F", "4e", 0.304, 0.0029, 0.9048], ["F", "4e", 0.3133, 0.1614, 0.2432], ["F", "4e", 0.3167, 0.197, 0.0685], ["F", "4e", 0.3167, 0.5526, 0.2291], ["F", "4e", 0.3428, 0.6687, 0.8499], ["F", "4e", 0.3493, 0.5782, 0.0405], ["F", "4e", 0.3927, 0.6348, 0.6464]], "relaxed_in": "r²SCAN+U (U = 2.5 eV on Fe)", "starting_structure": "a measured one from the Crystallography Open Database"}, "values": {"refractive_index_at_long_wavelengths": 1.54, "electronic_permittivity": 2.36, "refractive_index_at_589_nm": 1.55, "refractive_index_at_589_nm_by_polarisation": {"along c": 1.54, "along b": 1.54, "perpendicular to the bc plane": 1.57}, "birefringence_at_long_wavelengths": 0.029, "birefringence_at_589_nm": 0.031, "abbe_number": 50, "onset_of_direct_absorption_at_1_per_μm_eV": 5.31, "onset_above_band_gap_eV": 0.01, "onset_of_direct_absorption_at_10_per_μm_eV": 6.1, "direct_absorption_at_589_nm_per_μm": 0, "efficiency_of_an_ideal_solar_cell_0.5_μm_thick_by_direct_absorption_percent": 0.0}, "ground_state": {"method": "r²SCAN+U", "program": "dft", "energy_above_hull_meV_per_atom": 0, "magnetic_order": "antiferromagnetic"}, "notes_on_the_results": {"notes": ["Every transition is moved up by 1.34 eV, which makes the least direct gap 5.30 eV, as in HSE06. That is also its band gap.", "The transition across r²SCAN+U's least direct gap, at Γ, is forbidden or nearly so: its Kane energy 2|p|²/m is under 0.01 eV. No transition at that point up to 3.0 eV higher has a mean Kane energy of 1 eV.", "The polarisations' onsets lie close together: their spread, from where one reaches 1 per μm to where all do, is 0.06 eV.", "Up to 12 eV, the mean ε₂, smoothed, has peaks of 0.25 at 5.5 eV, 1.9 at 6.6 eV, 1.2 at 7.9 eV and 1.4 at 9.0 eV."]}, "run_times": {"this_property": ["HSE06 single point with band energies (56 atoms, 8 k-points, bands at 4 k-points, spin-polarised): 2.3 min on 32 vCPUs (AMD EPYC).", "r²SCAN+U single point with independent-particle optics, 2 runs (56 atoms, 60 k-points, spin-polarised): 6.7 min (1 k-point for the optics, 174 empty bands) and 55 min (242 empty bands) on 16 vCPUs (AMD EPYC).", "Together these used 18 vCPU-hours."]}}